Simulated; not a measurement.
{"formula": "RbCuCl2F", "space_group": "I4/mcm", "property": "magnetic ground state among collinear orders", "method": {"name": "r²SCAN", "program": "dft", "known_error": "On insulators without a U in our tests, it told rightly whether a magnet has a net moment or is an antiferromagnet in 124 of 135, missed measured ordered moments by 0.4 μB on average, and gave an order to 9 of 22 that really have none. Its competing phases and elements may have used any of our builds. Put on one zero, their energies agreed within 0.13 meV per atom in nine of ten, but about one magnetic run in fifty ended in another state."}, "notes": ["The moments are spins alone, and a site's is that within a sphere whose radius is about 0.4 of its atom's shortest bond."], "caution": "Some of these results are doubtful; see the notes after them.", "values": {"magnetic_order": "antiferromagnetic", "kind_of_order_is_decided_in_this_method": true, "net_moment_μB_per_formula_unit": 0.0, "site_moments_μB": {"Cu": [0.61, -0.61], "Cl": [0.06, -0.06]}, "list_of_orders": [{"order": "the ground state's order (spins opposed in all of the Cu–Cu pairs at 3.90 Å and none at 5.26 Å)", "energy_meV_per_magnetic_atom": -113}, {"order": "spins opposed in all of the Cu–Cu pairs at 3.90 Å and half at 5.26 Å", "energy_meV_per_magnetic_atom": -107}, {"order": "spins opposed in all of the Cu–Cu pairs at 3.90 Å and all at 5.26 Å", "energy_meV_per_magnetic_atom": -102}, {"order": "spins opposed in half of the Cu–Cu pairs at 3.90 Å and half at 5.26 Å", "energy_meV_per_magnetic_atom": -60}, {"order": "parallel spins", "energy_meV_per_magnetic_atom": 0}]}, "structure": {"cell": {"a": 7.473, "c": 7.769}, "sites": [["Rb", "4a", 0, 0, 0.25], ["Cu", "4d", 0, 0.5, 0], ["Cl", "8h", 0.2122, 0.7122, 0], ["F", "4b", 0, 0.5, 0.25]], "relaxed_in": "r²SCAN", "starting_structure": "a calculated one, made by putting other elements into a structure from the Materials Project or the Crystallography Open Database and relaxing it with the learned potential PET-OMat"}, "ground_state": {"method": "r²SCAN", "program": "dft", "energy_above_hull_meV_per_atom": 31}, "notes_on_the_results": {"notes": ["By their coarse meshes of k-points, the list's energies can be several meV off.", "Spins are opposed in all of the Cu–Cu pairs at 3.88 Å and in none at 5.28 Å. The spins form alternating (001) layers, 3.9 Å apart. The pairs that F bridges at over 140° are Cu–F–Cu at 3.88 Å (180°), all opposed.", "This is the lowest state found from eight collinear starts. The list's distances and energies, per Cu, are from rougher runs with fewer k-points, on the structure relaxed from parallel spins. With the two compared states relaxed and with the full k-points, this state lies 115 meV per Cu below parallel spins. The list leaves out further states, from −0.9 up.", "Without a U, the gap in r²SCAN of a compound with moments on an open d shell can be several times too narrow."]}}